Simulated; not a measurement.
{"formula": "Ca5Ag2Au", "space_group": "I4/mcm", "property": "orbital make-up of the electronic states", "method": {"name": "r²SCAN, with Löwdin's projections of the states", "program": "our DFT code", "known_error": "In our tests on 61 crystals, our DFT code and VASP agreed within 0.05 eV on a centre and 1 point on a share nine times in ten, but another choice of orbitals often changes a share by 10 to 60% of itself, and typically moves a centre by 0.1 eV, or by 0.3 for an early metal's d and 0.7 for a metal's p."}, "notes": ["Our DFT code projects the states on free atoms' orbitals, made orthogonal by Löwdin's method, and our own script averages over energy, so counts and shares are approximate.", "A shell's centre is the mean energy of the middle 80% of its filled states, over all its element's atoms, and its marks are the means around their 10% and 90% points. Its count includes its share of the bonds, so a formally empty shell has one too.", "Energies are from the Fermi level, and states are counted down to −12 eV. A shell may have gaps between its marks, so its centre is a mean and needn't be a level. Weight in a distant band can pull a mark far out, and the centre too.", "Densities of states are of both spins, and are converged to about 5%, except beside narrow peaks and in dips. Those at the Fermi level are averaged over about 0.1 eV, so beside a steep edge they take in its tail.", "The empty d shell of Ca is projected on for the shares, and not for the counts.", "The d shell of Ca is wide enough to take in part of the neighbours' states, so its weight at the Fermi level can be too high.", "These states are calculated without spin–orbit coupling, which would split Au 5d."], "caution": "Some of these results are doubtful; see the notes after them.", "values": {"filled_shells": {"Ag 4d": {"electrons_per_atom": 9.9, "centre_eV": -5.25, "lower_mark_eV": -5.8, "upper_mark_eV": -4.8}, "Au 5d": {"electrons_per_atom": 9.9, "centre_eV": -4.46, "lower_mark_eV": -4.6, "upper_mark_eV": -4.3}}, "states_at_the_fermi_level_per_eV_per_atom": 0.64, "mean_states_per_eV_per_atom_in_ranges_from_the_fermi_level": {"−1.5 to 0 eV": 0.44, "−0.3 to 0 eV": 0.54, "0 to 0.3 eV": 0.66, "0 to 1.5 eV": 0.92}, "shares_at_the_fermi_level_percent": {"Ca 3d": 54, "Ag 4d": 1, "Au 5d": 1, "the rest": 44}, "states_at_the_fermi_level_per_eV_per_atom_of_its_element": {"Ca 3d": 0.55, "Ag 4d": 0.03, "Au 5d": 0.043}}, "structure": {"cell": {"a": 7.815, "c": 15.024}, "sites": [["Ca", "4c", 0, 0, 0], ["Ca", "16l", 0.1719, 0.6719, 0.1479], ["Ag", "8h", 0.3756, 0.8756, 0], ["Au", "4a", 0, 0, 0.25]], "relaxed_in": "r²SCAN", "starting_structure": "a calculated one from the Alexandria database"}, "ground_state": {"method": "r²SCAN", "program": "our DFT code", "energy_above_hull_meV_per_atom": 16, "magnetic_order": "none"}, "notes_on_the_results": {"notes": ["Within 1.5 eV of the Fermi level the density of states, per eV and atom and averaged over about 0.1 eV, is highest (1.49) at +1.25 eV. It stays above half of that from +0.43 to +1.43 eV. Within 1.5 eV of the Fermi level it is lowest (0.26) at −1.40 eV.", "The rest of the states lies in shells that aren't named, such as most elements' outer s, or in no orbital, as between the atoms. At the Fermi level it is so large that the named shells are a poor description. Most metals' empty p shells aren't projected on, so their neighbours' counts and shares take in part of that weight."]}, "run_times": {"this_property": ["Our DFT code, r²SCAN single point with density of states, 2 runs (16 atoms, 5×5×5 k-mesh, 10×10×10 k-mesh for the density of states): 25 to 37 s each on 16 vCPUs (AMD EPYC).", "Of these, the runs added for the analysis of the shells (methods run: r²SCAN) used 6.7 vCPU-minutes.", "Of these, the runs added for the analysis of the Fermi level (methods run: r²SCAN) used 9.9 vCPU-minutes.", "A calculation may also rest on runs that weren't added for it."]}}